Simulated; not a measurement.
{"formula": "PrInO3", "space_group": "Pnma", "property": "refractive index and optical absorption", "method": {"name": "r²SCAN by independent particles, moved to HSE06's gap, without excitons, local fields, phonons or spin–orbit coupling", "program": "our DFT code"}, "notes": ["The 4f electrons of Pr are held in the core, so every transition from or to them is missing, and the real crystal can absorb light below these onsets.", "Spin–orbit coupling, which is left out, may lower the onsets.", "The remaining notes are on the crystal's structure and ground state.", "Pr is calculated as trivalent, with its 4f electrons held in the core, so their moment and levels are left out. Its PAW file is pslibrary's, regenerated with an added f projector that was set by agreement with VASP.", "Pr's filled 4f level can really lie above the anions' bands, and narrow the gap greatly.", "The gap in r²SCAN is usually too narrow, unless a real 4f level lies inside it."], "caution": "The crystal's structure or ground state is in some doubt; see the notes after the results.", "structure": {"cell": {"a": 5.958, "b": 8.205, "c": 5.676}, "sites": [["Pr", "4c", 0.0606, 0.25, 0.4812], ["In", "4a", 0, 0, 0], ["O", "4c", 0.4526, 0.25, 0.6182], ["O", "8d", 0.1971, 0.5618, 0.6945]], "relaxed_in": "r²SCAN", "starting_structure": "a calculated one from the Materials Project"}, "values": {"refractive_index_at_long_wavelengths": 2.04, "electronic_permittivity": 4.15, "refractive_index_at_589_nm": 2.08, "refractive_index_at_589_nm_by_polarisation": {"along a": 2.09, "along b": 2.05, "along c": 2.1}, "birefringence_at_long_wavelengths": 0.046, "birefringence_at_589_nm": 0.049, "abbe_number": 35, "onset_of_direct_absorption_at_1_per_μm_eV": 4.69, "onset_above_band_gap_eV": 0.48, "onset_of_direct_absorption_at_10_per_μm_eV": 5.24, "direct_absorption_at_589_nm_per_μm": 0, "efficiency_of_an_ideal_solar_cell_0.5_μm_thick_by_direct_absorption_percent": 0.0}, "ground_state": {"method": "r²SCAN", "program": "our DFT code", "energy_above_hull_meV_per_atom": 0, "magnetic_order_without_4f_moments": "none"}, "notes_on_the_results": {"notes": ["Every transition is moved up by 0.82 eV, which makes the least direct gap 4.21 eV, as in HSE06. That is also its band gap.", "The transition across r²SCAN's least direct gap, at Γ, is forbidden or nearly so: its Kane energy 2|p|²/m is under 0.01 eV. The first transition at that point whose mean Kane energy is 1 eV or more lies 0.44 eV higher.", "Direct absorption that is under 1 per μm, but can still matter in a thick piece, begins at the least direct gap of 4.21 eV.", "Some polarisation reaches 1 per μm at 4.65 eV, and at 4.81 eV all of them do, a spread of 0.17 eV. By axis, it is first reached at 4.72 eV along a, 4.65 eV along b and 4.81 eV along c.", "Up to 11 eV, the mean ε₂, smoothed, has peaks of 7.2 at 7.9 eV and 5.4 at 9.4 eV.", "The onsets share the error of HSE06's gap. In our tests on crystals other than halides to which it gave 4 to 6 eV, HSE06 missed 14 measured band gaps by 0.4 eV on average, nearly always too narrow, and 28 edges of absorption by as much, either way.", "The remaining notes are on the crystal's structure and ground state.", "Learned potentials relaxed some other structures of this formula and put them higher, and DFT didn't calculate them, so one may still be lower."], "on_the_method": {"known_error": "We have no test with 4f electrons held in the core, and in our tests on 54 other crystals with direct gaps over 1.2 eV, it missed the refractive index measured below the gap by 3% on average."}}, "run_times": {"this_property": ["Our DFT code, HSE06 single point with band energies (20 atoms, 24 k-points, bands at 5 k-points): 68 s on 16 vCPUs (AMD EPYC).", "Our DFT code, r²SCAN single point with independent-particle optics, 2 runs (20 atoms, 72 k-points): 20 s (1 k-point for the optics, 52 empty bands) and 8.0 min (80 empty bands) on 4 vCPUs (AMD EPYC).", "Together these used 51 vCPU-minutes."]}}